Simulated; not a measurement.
{"formula": "VCl2", "space_group": "P-3m1", "property": "lattice thermal conductivity", "of": {"temperature_K": 600}, "method": {"name": "the phonons' Boltzmann equation with three-phonon, four-phonon and isotope scattering but none by spins, and wave-like tunnelling between branches, on forces from r²SCAN+U+rVV10", "program": "The DFT code, phono3py 4.13 and FourPhonon 1.3, with our own scripts for the force constants", "known_error": "In our test of r²SCAN+rVV10 near 300 K on 14 crystals of layers or chains, and none of molecules, it was typically a factor of 1.4 from the measured value, and mostly too high. None of those was a metal or a magnet, or held hydrogen."}, "notes": ["The conductivity is a mean over directions, for the perfect lattice as it is at 0 K, whether or not that survives to this temperature.", "The force constants were fitted to the forces in 48 randomly displaced supercells, with Born charges found by perturbation theory with PBEsol+U, on the crystal as relaxed in that, with a U of 2.4 eV on V.", "Across weak bonds the value is the least sure: in three layered crystals, other random supercells moved it by 11 to 24%, and the ratio of the best direction to the worst by up to 37%.", "The strongest bonds set the cubic forces' share, which says little of a loosely held atom.", "The carriers' medians are weighted by the heat that each mode carries, and that of the free path needn't be the product of the other two. These medians follow whichever modes still carry the heat, so more scattering can raise them.", "The carriers' speed along a direction is only its part that way, and the figures that name no direction are of the mean.", "Branches are counted from the lowest at each wavevector.", "The phonons' mesh has 5,733 wavevectors, and a listed mode's share of the heat is that of all its equivalent wavevectors together. The modes nearest Γ also stand for the longer waves that the mesh misses, so their shares, and those of the lowest frequencies, depend on the mesh. The four-phonon rates are sampled at random, so the lifetime and share of a mode that is scattered mostly that way can be far off.", "Tunnelling between branches is in the conductivity, and is left out of the shares of the heat and of the medians.", "The grains' walls are taken to scatter every phonon. The values by axis within one grain include tunnelling.", "The heat capacity and the diffusivity too are the vibrations' alone.", "Wavevectors q are in the reciprocal axes of the conventional cell.", "The remaining notes are on the crystal's structure and ground state.", "In our tests on five chlorides and bromides, the gap in r²SCAN with a U was up to 1.5 eV too narrow.", "r²SCAN+U+rVV10 can choose the wrong magnetic order, or give one to a crystal that really has none."], "caution": "Some of these results are doubtful; see the notes after them.", "values": {"conductivity_W_per_m_K": 5.6, "conductivity_by_axis_W_per_m_K": {"a": 8.0, "b": 8.0, "c": 0.78}, "isotopically_pure_conductivity_W_per_m_K": 5.7, "conductivity_in_100_nm_grains_W_per_m_K": 4.6, "conductivity_by_axis_within_one_100_nm_grain_W_per_m_K": {"a": 6.7, "b": 6.7, "c": 0.6}, "frequency_below_which_heat_is_carried_in_100_nm_grains_cm-1": {"50%": 84, "90%": 143}, "percent_of_heat_by_the_lowest_three_branches_in_100_nm_grains": 95, "lattice_thermal_diffusivity_mm2_per_s": 3.0, "isochoric_heat_capacity_MJ_per_m3_K": 1.88, "heat_carriers": {"median_free_path_nm": 15, "median_speed_km_per_s": 2.7, "median_lifetime_ps": 4.6, "percent_of_heat_capacity_that_carries_half_the_heat": 5.6}, "heat_carriers_along_the_best_direction": {"median_speed_km_per_s": 2.3, "median_lifetime_ps": 4.4, "percent_of_heat_capacity_that_carries_half_the_heat": 3.6}, "heat_carriers_along_the_worst_direction": {"median_speed_km_per_s": 1.4, "median_lifetime_ps": 9.4, "percent_of_heat_capacity_that_carries_half_the_heat": 0.35}, "frequency_below_which_heat_is_carried_cm-1": {"50%": 76, "90%": 138}, "percent_of_heat_by_frequency_cm-1": {"0 to 20": 5, "20 to 40": 12, "40 to 60": 17, "60 to 80": 18, "80 to 100": 18, "100 to 120": 13, "120 to 140": 8, "140 to 160": 4, "over 160": 5}, "percent_of_heat_by_branch": {"1": 29, "2": 35, "3": 32, "4": 1, "5": 1, "6": 0, "7 to 9": 2}, "modes_that_carry_the_most_heat": [{"branch": 3, "at": "q = (1/21, 0, 1/13)", "equivalent_wavevectors": 6, "frequency_cm-1": 26, "speed_km_per_s": 4.6, "lifetime_ps": 39, "percent_of_heat": 1.8}, {"branch": 3, "at": "q = (1/21, 0, 0)", "equivalent_wavevectors": 6, "frequency_cm-1": 25, "speed_km_per_s": 4.9, "lifetime_ps": 28, "percent_of_heat": 1.7}, {"branch": 2, "at": "q = (0, 1/21, 1/13)", "equivalent_wavevectors": 6, "frequency_cm-1": 17, "speed_km_per_s": 2.9, "lifetime_ps": 60, "percent_of_heat": 1.1}, {"branch": 2, "at": "q = (1/21, 0, 0)", "equivalent_wavevectors": 6, "frequency_cm-1": 16, "speed_km_per_s": 3.1, "lifetime_ps": 41, "percent_of_heat": 1.1}, {"branch": 3, "at": "q = (1/21, 1/21, 1/13)", "equivalent_wavevectors": 12, "frequency_cm-1": 44, "speed_km_per_s": 4.6, "lifetime_ps": 11, "percent_of_heat": 0.8}, {"branch": 3, "at": "q = (0, 1/21, 1/13)", "equivalent_wavevectors": 6, "frequency_cm-1": 27, "speed_km_per_s": 4.7, "lifetime_ps": 13, "percent_of_heat": 0.6}, {"branch": 3, "at": "q = (1/21, 1/21, 2/13)", "equivalent_wavevectors": 12, "frequency_cm-1": 47, "speed_km_per_s": 4.4, "lifetime_ps": 8.8, "percent_of_heat": 0.6}, {"branch": 3, "at": "q = (0, 0, 1/13)", "equivalent_wavevectors": 2, "frequency_cm-1": 13, "speed_km_per_s": 2.9, "lifetime_ps": 78, "percent_of_heat": 0.5}], "heat_capacity_weighted_anharmonic_linewidth_percent_of_frequency": 2.0, "that_linewidth_without_four_phonon_scattering_percent": 1.0, "cubic_forces_at_classical_thermal_displacements_percent_of_harmonic": 29, "four_phonon_percent_of_heat_carrying_phonons_scattering": 27, "tunnelling_percent_of_conductivity": 1}, "structure": {"cell": {"a": 3.585, "c": 5.802}, "sites": [["V", "1a", 0, 0, 0], ["Cl", "2d", "1/3", "2/3", 0.2395]], "relaxed_in": "r²SCAN+U+rVV10 (U = 1 eV on V)", "starting_structure": "a calculated one from the Materials Project"}, "ground_state": {"method": "r²SCAN+U+rVV10", "program": "dft", "energy_above_hull_meV_per_atom": 0, "magnetic_order": "antiferromagnetic"}, "notes_on_the_results": {"notes": ["The forces are those of the antiferromagnetic state that was calculated, at 0 K. Its spins then have less symmetry than the crystal, so the fit averages the force constants over their domains, and misses the harmonic forces by 4.6%. Heat that the spins carry is left out, and so is their scattering of phonons. That scattering would lower the lattice's part, above all where the spins are disordered. In our test at 300 K, MnF₂, MnO and MnTe, and NiO and Fe₂O₃ with a U, came out at 0.7 to 1.4 times their measured conductivities, but Cr₂O₃ at 3.4 times.", "The conductivity would be 58% higher without four-phonon scattering, and 12% lower in the relaxation-time approximation. The rise without four-phonon scattering is more than those collisions' share suggests, partly since it rests on modes with little other scattering, which are sampled coarsely.", "Our own correction for the longest sound waves, which phono3py's mesh samples poorly, gives 3% of the conductivity.", "By the fitted force constants, the lowest optical mode at Γ is 199 cm⁻¹, moving the atoms mostly perpendicular to c, with 100% of its kinetic energy on Cl; and the lowest mode of the waves that double the cell, at A, is 29 cm⁻¹, moving the atoms mostly perpendicular to c, with 57% of its kinetic energy on Cl and 43% on V. Under 40 cm⁻¹ the fit can be off by tens of cm⁻¹, and can hide a weak instability. A mode can be low because its atoms are heavy, so these shares needn't show which atom is held most loosely.", "A separate calculation of its harmonic spectrum, by frozen waves, found no imaginary mode at its own wavevectors.", "The remaining notes are on the crystal's structure and ground state.", "A non-collinear magnetic order, of which none was calculated, is likely to be lower.", "In its magnetic order, a distortion strains the crystal by up to 0.7% and shifts atoms by up to 0.03 Å, which is averaged out in the structure that is given."]}, "run_times": {"this_property": ["Drawing of randomly displaced supercells: 1 s on 4 vCPUs (AMD EPYC).", "r²SCAN+U+rVV10 single point, 52 runs (spin-polarised): from 9 s (36 atoms, 4 k-points) to 40 s (60 atoms, 2×2×2 k-mesh) on 16 vCPUs (AMD EPYC), summing to 16 min.", "PBEsol+U single point (12 atoms, 32 k-points, spin-polarised): 9 s on 4 vCPUs (AMD EPYC).", "PBEsol+U relaxation (12 atoms, 32 k-points, spin-polarised, 9 steps): 27 s on 4 vCPUs (AMD EPYC).", "PBEsol+U relaxation, 2 runs (12 atoms, spin-polarised, 2 steps): 5 s (36 k-points) and 10 s (144 k-points) on 16 vCPUs (AMD EPYC).", "PBEsol+U single point with band energies, 3 runs (12 atoms, 144 k-points, spin-polarised): from 12 s (bands at 40 k-points) to 16 s (bands at 41 k-points) on 16 vCPUs (AMD EPYC), summing to 44 s.", "PBEsol+U DFPT permittivity and Born charges with their ground state (12 atoms, 50 k-points, further k-points of its own for the field's response, spin-polarised): 20 s on 16 vCPUs (AMD EPYC).", "phono3py and FourPhonon, phonon Boltzmann transport with three-phonon scattering and randomly sampled four-phonon processes, after a fit of force constants to given forces (3 atoms, 5,733 three-phonon q-points): 6.7 min on 16 vCPUs (Intel Xeon).", "Together these used 6.3 vCPU-hours."]}}